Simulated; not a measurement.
{"formula": "Ir3Si4", "space_group": "Pnma", "property": "dilute substitutional solute", "of": {"solute": "Ga"}, "method": {"name": "r²SCAN supercell, relaxed in a fixed cell and corrected for its strain", "program": "dft", "known_error": "In pure non-magnetic metals, plain r²SCAN missed 22 measured heats of solution by 0.13 eV on average and up to 0.5, 32 changes of volume by 0.6 Å³ and up to 3.8, with transition metals' the worst, and 18 bindings with a vacancy by 0.07 eV and up to 0.2, and all three heats at saturation were 0.3 to 0.7 eV too high; no compound was checked."}, "notes": ["One atom of Ga took the place of one of Si or Ir in a supercell of 112 atoms that repeats every 9.4 Å, and the atoms were relaxed in the fixed cell. Each of seven unlike sites was calculated.", "An element's sites are numbered in the order in which the structure lists them.", "The values leave out spin–orbit coupling."], "structure": {"cell": {"a": 18.9, "b": 3.7, "c": 5.809}, "sites": [["Ir", "4c", 0.0314, 0.25, 0.1964], ["Ir", "4c", 0.1763, 0.25, 0.0012], ["Ir", "4c", 0.3262, 0.25, 0.107], ["Si", "4c", 0.1436, 0.25, 0.3884], ["Si", "4c", 0.27, 0.25, 0.7175], ["Si", "4c", 0.4092, 0.25, 0.4226], ["Si", "4c", 0.4503, 0.25, 0.9738]], "relaxed_in": "r²SCAN", "starting_structure": "a calculated one from the Materials Project"}, "values": {"replaces": "Si", "site": ["Si", "4c", 0.4503, 0.25, 0.9738], "heat_of_solution_from_its_element_eV": -0.53, "chemical_potential_of_the_replaced_atom_for_that_heat_from_its_element_eV": -0.45, "heat_of_solution_at_saturation_eV": -0.28, "change_of_volume_Å3_per_solute_atom": 1.4}, "ground_state": {"method": "r²SCAN", "program": "dft", "energy_above_hull_meV_per_atom": 0, "magnetic_order": "none"}, "notes_on_the_results": {"notes": ["Its heat of solution on Si4 is −0.53 eV, counted from α-Ga (space group Cmce), so dissolving it gives off heat. That is for the growth of the host that favours the solute most, with a chemical potential, counted from the element at 0 K, of −0.45 eV for Si, in equilibrium with solid Ir₄Si₅ from the Materials Project. The heat would be −0.27 eV on Si3, −0.12 eV on Si2, 0.27 eV on Si1, 2.66 eV on Ir2, 2.72 eV on Ir1 and 2.76 eV on Ir3, in the growth that favours each. So those differences needn't be site preferences. The Ga prefers the site of Si4 to that of Ir2 by 3.29 eV where the host is grown poorest in Si, and the site of Si4 to that of Ir2 by 3.13 eV where it is poorest in Ir. At saturation the heat on Si4 is −0.28 eV, with chemical potentials, counted from the elements at 0 K, of −0.25 eV for Ga and −0.45 eV for Si, in equilibrium with solid Ir₄Si₅ from the Materials Project and solid Ir₄Ga₈Si (structure by analogy). That heat depends on how stable solid Ir₄Ga₈Si really is, for which only a predicted structure was used. With little or no cost even then, it may dissolve far beyond the dilute limit, or form a compound that isn't listed.", "With the Ga on Si4, relaxing moves the nearest atoms: 4 Ir by 0.11 Å outwards on average; 5 Si by 0.02 Å inwards on average. The Ga ends 0.05 Å off the site, and as nearest neighbours has 4 Ir at 2.57 Å and 5 Si at 2.61 to 2.72 Å. By the cell's stress and the host's bulk modulus, each atom of Ga would swell the crystal by 1.4 Å³, or 10% of a mean atom's volume. This state has no moments, and no run started with one on the solute.", "On Si3 the Ga would change the volume by +2.9 Å³, and has 6 Ir at 2.50 to 2.69 Å and 1 Si at 2.76 Å. On Si2 it would change the volume by +2.4 Å³, and has 6 Ir at 2.50 to 2.66 Å and 3 Si at 2.67 to 2.97 Å. On Si1 it would change the volume by +2.1 Å³, and has 4 Ir at 2.40 to 2.49 Å and 4 Si at 2.60 to 2.65 Å. On Ir2 it would change the volume by +2.5 Å³, and has 6 Si at 2.44 to 2.67 Å and 3 Ir at 2.73 to 2.90 Å.", "No site between the atoms was calculated. Each cell was relaxed again after the Ga had been pushed 0.3 Å off its place, so that no symmetry could hold it. That gained no more than 0.02 eV. A lower form may still have been missed. Zero-point motion and the entropy of vibrations are left out."]}, "run_times": {"this_property": ["Choice of a supercell, 2 runs: 2 to 3 s each on 16 vCPUs (AMD EPYC).", "r²SCAN single point (28 atoms, 432 k-points): 32 s on 16 vCPUs (AMD EPYC).", "r²SCAN single point, 16 runs: from 31 s (28 atoms, 432 k-points) to 5.9 min (112 atoms, 108 k-points) on 16 vCPUs (AMD EPYC), summing to 54 min.", "r²SCAN relaxation in a fixed cell, 21 runs (112 atoms, 16 k-points): from 78 s (4 steps) to 2.9 min (5 steps) on 16 vCPUs (AMD EPYC), summing to 42 min.", "Together these used 26 vCPU-hours.", "Its runs, timed or not, include those on the perfect crystal, but not any shared ones behind its elements' energies and its competing phases."]}}